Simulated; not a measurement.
{"formula": "TaSe3", "space_group": "P2_1/m", "property": "Seebeck coefficient against doping and temperature", "of": {"carriers": "electrons"}, "method": {"name": "Boltzmann equation at a constant relaxation time, on r²SCAN's bands with spin–orbit coupling and without rVV10", "program": "The DFT code and BoltzTraP2 26.3.1", "known_error": "In our tests on six undoped semimetals at 300 K, it had the wrong sign in four, and missed the measured coefficients by 9 to 177 μV/K. In later tests with the DFT code on ScAs and WSi₂, whose bands overlap by over 1 eV, it had the right signs, and missed their small coefficients by up to 7 μV/K. In our tests on 18 doped crystals with gaps under 1 eV in r²SCAN, it missed 76 measured coefficients by 24 μV/K in the median, and nine in ten by under 100. Our checks add no k-points between the lines that a note describes, so a value can occasionally be off by several times what they show, above all where many bands cross near an edge, as in a supercell."}, "notes": ["Each mass is that of one parabolic band with as many electrons and the same conductivity or Seebeck coefficient. Those are of the electrons alone, and count the undoped crystal's own among them.", "The values without an axis are for grains of all orientations side by side. In so low a symmetry the axes are the conductivity's principal ones, which are found anew at each doping and temperature.", "While one sign of carrier conducts, the coefficient depends on how the relaxation time changes with energy, and not on its length. The second set of values has scattering in proportion to the density of states, which in doped crystals missed measurements by more, nearly always falling short, and sometimes had the wrong sign. Among undoped semimetals it had the measured sign in CoSi, NbP, NbAs, TaAs and ScAs, but on r²SCAN's bands not in Fe₂VAl.", "Doping only moves the Fermi level in the static crystal's bands, which is crude at 10²¹ per cm³. Phonon drag and polarons are left out, and whether the crystal can be so doped or so heated isn't calculated."], "caution": "Some of these results are doubtful; see the notes after them.", "values": {"net_doping_per_cm3": [1e+18, 1e+19, 1e+20, 1e+21], "seebeck_coefficient_microvolt_per_K": {"300 K": [32, 30, 15, -10], "600 K": [25, 24, 14, -22], "900 K": [17, 16, 9, -31]}, "seebeck_coefficient_with_scattering_by_density_of_states_microvolt_per_K": {"300 K": [-51, -52, -65, -8], "600 K": [-72, -73, -76, -16], "900 K": [-75, -75, -74, -23]}, "seebeck_coefficient_by_axis_microvolt_per_K": {"best conducting": {"300 K": [24, 23, 11, -14], "600 K": [11, 10, 2, -29], "900 K": [-1, -2, -8, -42]}, "second": {"300 K": [33, 27, -12, -3], "600 K": [63, 60, 21, -9], "900 K": [68, 66, 42, -13]}, "third": {"300 K": [63, 65, 68, 1], "600 K": [29, 31, 54, -2], "900 K": [13, 15, 32, 10]}}, "conductivity_over_relaxation_time_1e18_per_ohm_m_s": {"300 K": [13, 13, 13, 25], "600 K": [17, 17, 16, 25], "900 K": [19, 19, 19, 25]}, "conductivity_over_relaxation_time_by_axis_1e18_per_ohm_m_s": {"best conducting": {"300 K": [26, 25, 25, 51], "600 K": [31, 31, 31, 51], "900 K": [36, 36, 36, 51]}, "second": {"300 K": [7.5, 7.5, 7.5, 17], "600 K": [11, 11, 11, 16], "900 K": [13, 13, 13, 16]}, "third": {"300 K": [6.0, 5.9, 5.3, 7.1], "600 K": [8.1, 8.1, 7.8, 6.9], "900 K": [9.2, 9.2, 9.1, 7.1]}}, "undoped_seebeck_coefficient_microvolt_per_K": {"300 K": 32, "600 K": 26, "900 K": 17}, "undoped_seebeck_coefficient_with_scattering_by_density_of_states_microvolt_per_K": {"300 K": -50, "600 K": -72, "900 K": -75}, "undoped_seebeck_coefficient_by_axis_microvolt_per_K": {"best conducting": {"300 K": 24, "600 K": 11, "900 K": -1}, "second": {"300 K": 33, "600 K": 64, "900 K": 68}, "third": {"300 K": 62, "600 K": 28, "900 K": 13}}, "undoped_conductivity_over_relaxation_time_1e18_per_ohm_m_s": {"300 K": 13, "600 K": 17, "900 K": 19}, "undoped_conductivity_over_relaxation_time_by_axis_1e18_per_ohm_m_s": {"best conducting": {"300 K": 26, "600 K": 31, "900 K": 36}, "second": {"300 K": 7.5, "600 K": 11, "900 K": 13}, "third": {"300 K": 6.0, "600 K": 8.1, "900 K": 9.2}}, "undoped_carriers_of_each_sign_per_cm3": {"300 K": 1.5e+20, "600 K": 2.6e+20, "900 K": 3.6e+20}, "fermi_level_above_the_conduction_band_bottom_eV": {"300 K": [0.05, 0.05, 0.06, 0.32], "600 K": [0.07, 0.07, 0.08, 0.32], "900 K": [0.09, 0.09, 0.11, 0.32]}, "conductivity_mass_in_electron_masses": {"300 K": [0.67, 0.67, 0.71, 1.1], "600 K": [0.82, 0.82, 0.84, 1.1], "900 K": [0.92, 0.92, 0.94, 1.2]}, "seebeck_mass_in_electron_masses": {"300 K": [1.2, 1.1, 1.1, 0.33], "600 K": [0.91, 0.9, 0.88, 0.41], "900 K": [0.75, 0.75, 0.73, 0.48]}, "highest_power_factor_over_relaxation_time_1e10_W_per_m_K2_s": {"300 K": 1.3, "600 K": 1.8, "900 K": 2.4}, "doping_at_that_power_factor_per_cm3": {"300 K": 5e+20, "600 K": 7e+20, "900 K": 1e+21}, "seebeck_coefficient_at_that_power_factor_microvolt_per_K": {"300 K": -29, "600 K": -29, "900 K": -31}, "overlap_of_these_bands_eV": 0.09}, "structure": {"cell": {"a": 9.895, "b": 3.51, "c": 10.503, "beta": 106.57}, "sites": [["Ta", "2e", 0.048, 0.25, 0.3288], ["Ta", "2e", 0.3746, 0.25, 0.8072], ["Se", "2e", 0.119, 0.25, 0.601], ["Se", "2e", 0.4253, 0.25, 0.0852], ["Se", "2e", 0.5795, 0.25, 0.3632], ["Se", "2e", 0.7425, 0.25, 0.6132], ["Se", "2e", 0.798, 0.25, 0.1319], ["Se", "2e", 0.9218, 0.25, 0.8447]], "relaxed_in": "r²SCAN+rVV10", "starting_structure": "a calculated one from the Materials Project"}, "ground_state": {"method": "r²SCAN+rVV10", "program": "dft", "energy_above_hull_meV_per_atom": 0, "magnetic_order": "none"}, "notes_on_the_results": {"notes": ["The undoped crystal's own electrons and holes change the coefficient by 10 μV/K or more up to 10²⁰ per cm³ at 300 K, up to 10²⁰ at 600 K and up to 10²¹ at 900 K, and the second set's often at heavier doping and lower temperature too. Those values, of which some even have their sign reversed, hang on the overlap, and on giving electrons and holes the same relaxation time. r²SCAN can close a real gap. HSE06 gives these bands no gap.", "The bands have an overlap of 0.09 eV, against an overlap of 0.17 eV without spin–orbit coupling. A narrow gap or an overlap can change much with the method, and these results with it.", "Within 0.3 eV of their bottom, the conduction bands have minima at a point near k = (0.4, 0.04, 0.33) (4 valleys). Here k is in the reciprocal axes of the conventional cell. Valleys with a barrier of under 15 meV between them count as one. Where two bands cross, the interpolation can make the crossing look like a valley.", "The sums count the calculated bands' states within 1.2 eV of the band edges, with BoltzTraP2's limit on the Fermi function's argument (fd._FD_XMAX) set to 60. For the second set, our script finds the mean squared velocity at each energy in bins of 0.005 meV, on up to eight randomly shifted k-meshes.", "BoltzTraP2 interpolated the bands from 1,178 k-points that symmetry leaves distinct, and misses further points near the edges by about 1 meV. The crystal's lattice planes lie up to 10.1 Å apart, so each k-point near a band edge was put on a line of 12 across the zone, at right angles to those planes. As a check, the sums were repeated with lines of half as many, and with a Fourier series that is smoother from one line to the next, and on a coarser mesh of the interpolated bands, each time with other random shifts. That changes the given tables of Seebeck coefficients and conductivities by 2% or less, with a coefficient's size taken as at least 86 μV/K and at most 500.", "If the real crystal has a gap, even HSE06 may leave it too narrow or closed, since the structure was relaxed without one, which can move the bonds that set it.", "The undoped values hang on the overlap, and the coefficient above all on the assumption that electrons and holes have the same relaxation time. At 300, 600 and 900 K the two sets disagree even in its sign, so the bands alone don't settle it.", "The highest power factor is sought among the dopings of 10¹⁷ to 10²¹ per cm³ that give the coefficient the carriers' own sign, and leave the Fermi level within 0.5 eV of the overlap. At 900 K it is still rising at one of those limits. At 300, 600 and 900 K its coefficient is under 100 μV/K in size, so the carriers' own conduction of heat would leave a poor thermoelectric.", "The remaining notes are on the crystal's structure and ground state.", "The ground state's bands, in r²SCAN+rVV10, touch or overlap only slightly, and that functional can close a real gap."]}, "run_times": {"this_property": ["r²SCAN single point (16 atoms, 36 k-points): 15 s on 4 vCPUs (AMD EPYC).", "r²SCAN single point (16 atoms, 264 k-points): 16 s on 16 vCPUs (AMD EPYC).", "r²SCAN single point with band energies, 3 runs (16 atoms, 140 k-points): from 10 s (bands at 30 k-points) to 53 s (bands at 187 k-points) on 16 vCPUs, summing to 78 s.", "r²SCAN+SOC single point with band energies, 10 runs (16 atoms, 144 k-points): from 53 s (bands at 35 k-points) to 4.1 min (bands at 151 k-points) on 16 vCPUs, summing to 22 min.", "BoltzTraP2, band interpolation and Boltzmann transport, 4 runs (16 atoms, 14 bands): from 25 s to 70 s (both of those: 1,178 irreducible k-points) on 4 vCPUs (AMD EPYC), summing to 3.1 min.", "BoltzTraP2, band interpolation and search for valleys (16 atoms, 14 bands, 429 irreducible k-points): 10 s on 4 vCPUs (Intel Xeon).", "Together these used 6.6 vCPU-hours."]}}